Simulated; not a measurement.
{"step": "AlH(CH3)2* + IrF6* → AlH(CH3)2F* + IrF5*", "face": "IrAl(110)", "about": "Part of a network of reactions for the thermal atomic layer deposition of IrAl on itself. The slab was cut from the crystal at rev-vdW-DF2's lattice (a = 3.006 Å), and is 6.5 Å thick, with its lowest 50% of atoms held and Al and Ir outermost. In rev-vdW-DF2 it had the lowest surface energy, by only 1 to 3%, of 8 endings of 5 low-index faces that aren't polar, each in its smallest cell, at chemical potentials midway between those of the film's equilibria with its two neighbouring solids. In rev-vdW-DF2's tests of this slab with Cl, CO and an adatom, a finer k-mesh than the energies' moved an energy of adsorption by up to 0.04 eV (2.2%), a wider cell (where the site was the same) by 0.02 eV (1.0%), and more held layers by 0.08 eV (4.1%), where the percentages are of those energies' mean size.", "method": "Plane-wave PAW DFT in our DFT code. rev-vdW-DF2 made the structures and vibrations, from starts that learned potentials proposed, and r²SCAN+rVV10, optB88-vdW and RPBE are single points on those structures. optB88-vdW is close kin to rev-vdW-DF2, so their agreement shows little, and RPBE has no dispersion, so it binds large fragments too weakly. A star marks what is adsorbed. Each fragment is alone in its cell on a clean face, where a film that grows is crowded and rough. Energies are electronic, with no zero-point energy unless they say so. The slab is Al56Ir56, with its lowest 56 atoms held, in a cell of 1.79 nm² by 25 Å, with a dipole correction. Its k-mesh is 2×2 shifted for structures and 2×2 shifted for energies, which are extrapolated from a Gaussian smearing of 0.2 eV. Each energy had a search for lower electronic states. rev-vdW-DF2's also tested for a magnet, and the other methods have spin only where it found one. Wavenumbers are with the slab held still, so by the reduced mass the stretch of a bond to one of its atoms is too low, by up to about half where that atom is much the lighter. Reactants and products are each at their lowest found, and apart, from runs that aren't among those timed here. For a metal complex that any cycle doses, a whole silane, H2, O2, O3 and N2O, that is only among the forms in which it lands from the gas. Atoms count as bonded within 1.22 times the sum of their covalent radii plus 0.1 Å, and hollows of different stacking aren't told apart.", "search": "The learned potential PET-MAD began 36 scans and 80 guesses with the bonds half made, and refined the lowest, which it also tried at 24 other places. Another learned potential climbed from 32 copies of the lowest tops. DFT tried 3 of the lowest paths, and a lower one may exist. Moves between sites and conformers are taken to be faster than the step. One calculator jumped between all these structures, which is the likely cause of any warning on its trajectory's energy.", "known_errors": ["Against 15 barriers of small molecules on Ru, Rh, Ir and NiAl, derived from measurements (three are those of functionals that match molecular beams, one of them RPBE), the mean absolute error was 0.41 eV (46% of the mean size) in rev-vdW-DF2, 0.50 (55%) in r²SCAN+rVV10, 0.35 (39%) in optB88-vdW and 0.16 (18%) in RPBE. On average rev-vdW-DF2 put the 7 from the gas 0.56 eV (77%) too low, the 5 splittings on the surface 0.29 eV (31%) too low and the 3 recombinations 0.28 eV (22%) too high. In rev-vdW-DF2, 29 differences between them of over 0.2 eV (0.87 on average) were 58% off, and 86% had the right sign. So rev-vdW-DF2 missed our pass mark (0.2 eV and 25%, with differences under 50% off and 85% right in sign). RPBE met it. Trends between faces are barely tested. No measured case had a halogen, a precursor or a large ligand, or was on Mo or a silicide.", "In all 26 whole reactions that were checked against tabulated enthalpies (of metal halides, carbonyls and RuO₄), all four methods put the way from the gaseous precursor to the film too far uphill, by a mean 1.6 to 1.9 eV a molecule (47% to 57% of the mean size). Their spread doesn't show this error, and how it's shared among the steps is unknown.", "A random 162 steps were searched again on PET-MAD alone, about three times as hard and from another seed. In rev-vdW-DF2 its top was over 0.1 eV lower (about 14% of a typical barrier) in 24, and that much higher in 11. Only 10 of the lower ones were converged saddles that lead to the products, and those were at most 0.5 eV lower.", "As a test of the program alone, VASP made r²SCAN+rVV10 single points on the same structures for 1099 steps of smaller fragments without spin. Its barriers differed from our DFT code's by a mean 0.004 eV (0.6% of their mean size), and by at most 0.03."], "outcome": "The top is a saddle that was converged on DFT's forces, with a negative curvature along its mode. DFT relaxations from its two sides gave the structures before and after it. Those could stop at 0.05 eV/Å, so either may be a shelf and no true minimum. The saddle's mode hardly changes the reacting Ir–F or Al–F distance, so it's mainly another motion, such as a turn, a slide or an approach to the slab.", "top_above_the_reactants_eV": {"rev-vdW-DF2": 0.69, "r²SCAN+rVV10": 0.75, "optB88-vdW": 0.84, "RPBE": 0.67, "range": "0.17 eV, 23% of their mean size (0.15 eV without RPBE)"}, "reaction_energy_eV": {"rev-vdW-DF2": -3.08, "r²SCAN+rVV10": -3.11, "optB88-vdW": -2.92, "RPBE": -3.05, "range": "0.19 eV, 6% of their mean size (0.19 eV without RPBE)", "signs": "agree"}, "rates": {"about": "By transition-state theory, at kT/h over the highest in free energy of the top and the two sides, with no tunnelling, diffusion or count of equivalent paths. Where two fragments meet, a constant is per site, and is to be multiplied by both coverages. The adsorbate's atoms vibrate harmonically on a rigid slab, with imaginary modes and those under 50 cm⁻¹ raised to that, which understates the entropy of what is loosely bound.", "°C": [200, 300, 400], "forward": {"rev-vdW-DF2_zero_point_change_to_the_top_eV": -0.01, "rev-vdW-DF2_prefactor_over_the_top_at_300_°C_per_s": "2.2e+12", "log10_rate_constant_per_s": {"rev-vdW-DF2": [5.1, 6.3, 7.2], "r²SCAN+rVV10": [4.4, 5.8, 6.8], "optB88-vdW": [3.4, 5.0, 6.1], "RPBE": [5.3, 6.5, 7.4], "range": [1.9, 1.5, 1.3], "range_without_RPBE": [1.7, 1.3, 1.1]}}, "backward": {"rev-vdW-DF2_zero_point_change_to_the_top_eV": -0.07, "rev-vdW-DF2_prefactor_over_the_top_at_300_°C_per_s": "6.1e+13", "log10_rate_constant_per_s": {"rev-vdW-DF2": [-25.7, -18.8, -13.9], "r²SCAN+rVV10": [-26.7, -19.6, -14.6], "optB88-vdW": [-25.7, -18.7, -13.9], "RPBE": [-25.2, -18.3, -13.5], "range": [1.5, 1.3, 1.1], "range_without_RPBE": [1.0, 0.9, 0.7]}}}, "in_rev-vdW-DF2": {"apart": {"AlH(CH3)2*": "Al to 2 Al and 2 Ir; H to 1 Ir", "IrF6*": "Ir to 1 Al and 1 Ir; F to 1 Al (×3); F to 1 Al and 1 Ir", "AlH(CH3)2F*": "Al to 2 Al and 2 Ir; C to 1 Ir; F to 1 Al; H to 1 Ir", "IrF5*": "Ir to 1 Ir; F to 1 Al (×4)"}, "along_the_path": {"before": {"eV_against_the_top_on_the_structures_mesh": -0.22, "parting_Ir11–F17_Å": 1.91, "forming_Al1–F17_Å": 3.55, "bonded": "Al to 1 Al and 2 Ir; C to 1 Ir; H to 1 Al; Ir to 1 Ir; F to 1 Al (×3)"}, "top": {"eV_against_the_top_on_the_structures_mesh": 0.0, "parting_Ir11–F17_Å": 1.93, "forming_Al1–F17_Å": 3.19, "bonded": "Al to 1 Al and 2 Ir; C to 1 Ir; H to 1 Al; Ir to 1 Ir; F to 1 Al (×3)"}, "after": {"eV_against_the_top_on_the_structures_mesh": -4.14, "parting_Ir11–F17_Å": 3.5, "forming_Al1–F17_Å": 1.79, "bonded": "Al to 2 Al and 2 Ir; C to 1 Ir; H to 1 Ir; Ir to 1 Ir; F to 1 Al (×4); F to 2 Al and 1 Ir"}}, "at_the_top": {"bonds_to_the_slab_Å": {"Al1–Ir(s)": [2.46, 2.82], "Al1–Al(s)": [2.63], "C2–Ir(s)": [2.23], "H10–Al(s)": [1.73], "Ir11–Ir(s)": [2.91], "F12–Al(s)": [1.78], "F13–Al(s)": [1.76], "F15–Al(s)": [1.78]}, "own_bonds_Å": {"Al1–C2": 2.31, "Al1–C6": 1.95, "Al1–H10": 2.03, "Ir11–F12": 2.12, "Ir11–F13": 2.29, "Ir11–F14": 1.89, "Ir11–F15": 2.22, "Ir11–F16": 1.89, "Ir11–F17": 1.93}, "bader_charge_e": -1.79, "bader_charges_e": {"Al1": 2.09, "C2": -0.42, "C6": -0.71, "Ir11": 1.71, "F12": -0.79, "F13": -0.81, "F14": -0.51, "F15": -0.8, "F16": -0.49, "F17": -0.57}, "work_function_eV": {"clean": 5.18, "with_it": 5.95}, "d_band_centre_of_the_bonded_atoms_when_clean_eV": -1.7, "largest_move_of_a_slab_atom_Å": 0.36, "wavenumbers_cm-1": "681i 46 51 59 76 84 89 100 112 116 118 145 176 186 192 206 219 224 232 244 258 267 271 322 364 393 467 471 495 569 609 620 638 643 657 683 688 770 1167 1223 1363 1375 1388 1393 1454 2855 2934 2954 3000 3016 3037", "structure_Å": "Al1 0.00 0.00 1.88; C2 -2.20 -0.64 2.19; H3 -2.29 0.34 2.70; H4 -1.52 -1.30 2.75; H5 -3.16 -1.15 2.33; C6 0.54 0.42 3.70; H7 0.15 1.41 4.00; H8 1.64 0.47 3.74; H9 0.20 -0.34 4.41; H10 1.22 -1.53 1.36; Ir11 0.26 -4.60 2.61; F12 0.11 -6.63 2.04; F13 -1.53 -3.45 1.79; F14 -1.30 -5.01 3.60; F15 2.38 -4.40 1.99; F16 1.37 -5.45 3.88; F17 0.46 -2.81 3.30; Al(s) 0.44 -1.57 -0.18; Ir(s) 0.42 1.24 -0.21; Ir(s) -2.01 -0.56 -0.03; Ir(s) 0.42 -4.20 -0.26; Al(s) 0.38 -6.76 0.29; Al(s) -2.05 -3.21 0.12; Al(s) 2.88 -4.92 0.36"}}, "notes": ["IrF6* is taken as it lands from the gas, with no full bond from its Ir to the slab. A form with one may be much lower, and may be the one in which it lands on another face.", "Whatever has over nine atoms other than H is in a wider cell than the rest. Each energy is taken against its own cell's clean slab.", "Past the top further bonds part, to give Al(CH3)2F* + IrF4* + F* + H*, so the path doesn't end at the equation's products, and any backward rate follows only from detailed balance."], "doubts": ["Some of these results are doubtful; see the notes after them."], "notes_on_the_results": {"doubts": ["AlH(CH3)2* is 0.72 eV higher in rev-vdW-DF2 in the lowest pose found with no bond past the usual limit.", "IrF6* moves an atom of the slab by 1.48 Å, so it doesn't simply lie on the face as that was cut."]}, "run_times": ["a search for a fragment's poses with the learned potential PET-MAD (122 atoms): 1,387 s on 16 vCPUs (Intel Xeon).", "a search for a step's saddles with the learned potential PET-MAD (129 atoms): 4,239 s on 16 vCPUs (Intel Xeon).", "rev-vdW-DF2 search for a saddle and its ends in our DFT code, with the learned potential PET-MAD choosing the steps, 2 runs (129 atoms): 1,331 to 2,460 s each on 16 vCPUs (AMD EPYC).", "rev-vdW-DF2 relaxation of a slab in our DFT code (112 atoms): 81 s on 16 vCPUs (AMD EPYC).", "rev-vdW-DF2 single point on a slab in our DFT code, with a search for lower electronic states, 3 runs (112 to 129 atoms): 57 to 543 s each on 16 vCPUs (AMD EPYC, Intel Xeon).", "r²SCAN+rVV10 single point on a slab in our DFT code, with a search for lower electronic states, 2 runs (112 to 129 atoms): 245 to 563 s each on 16 vCPUs (AMD EPYC, Intel Xeon).", "optB88-vdW single point on a slab in our DFT code, with a search for lower electronic states, 2 runs (112 to 129 atoms): 75 to 93 s each on 16 vCPUs (AMD EPYC, Intel Xeon).", "RPBE single point on a slab in our DFT code, with a search for lower electronic states, 2 runs (112 to 129 atoms): 50 to 56 s each on 16 vCPUs (AMD EPYC).", "searches for saddles and their ends with a learned potential, and not DFT (129 atoms): 31 s on one shared H100.", "rev-vdW-DF2 force constants of an adsorbate by finite differences in our DFT code, 3 runs (129 atoms): 716 to 1,054 s each on 16 vCPUs (AMD EPYC)."]}